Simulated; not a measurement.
{"formula": "CaAu2", "space_group": "Imma", "property": "Raman spectrum", "method": {"name": "harmonic modes at Γ, from force constants by perturbation theory in r²SCAN", "program": "The DFT code, with our own scripts for the modes and their symmetries", "known_error": "In our tests on 8 metals, half of 23 measured Raman lines were met within 2.1%, but three were 13 to 15% off."}, "notes": ["The lines' areas aren't calculated.", "The k-points can move a metal's low modes far: in our tests a denser mesh raised one by half in one metal, and made a large imaginary one real in another.", "The values leave out spin–orbit coupling."], "caution": "Some of these results are doubtful; see the notes after them.", "values": {"lines_allowed_by_symmetry": 9, "strongest_line_cm-1": null, "strongest_line_percent_of_area": null, "strongest_line_efficiency_1e-9_per_cm_per_sr": null, "total_efficiency_1e-9_per_cm_per_sr": null, "lines": [{"frequency_cm-1": 40, "symmetry": "B1g", "kinetic_energy_and_motion": "Au 100%"}, {"frequency_cm-1": 48, "symmetry": "B3g", "kinetic_energy_and_motion": "Au 100%"}, {"frequency_cm-1": 59, "symmetry": "Ag", "kinetic_energy_and_motion": "Au 90%"}, {"frequency_cm-1": 114, "symmetry": "B3g", "kinetic_energy_and_motion": "Au 98%"}, {"frequency_cm-1": 125, "symmetry": "B2g", "kinetic_energy_and_motion": "Au 98%"}, {"frequency_cm-1": 136, "symmetry": "Ag", "kinetic_energy_and_motion": "Au 68%, Ca 32%"}, {"frequency_cm-1": 142, "symmetry": "Ag", "kinetic_energy_and_motion": "Ca 58%, Au 42%"}, {"frequency_cm-1": 146, "symmetry": "B2g", "kinetic_energy_and_motion": "Ca 98%"}, {"frequency_cm-1": 203, "symmetry": "B3g", "kinetic_energy_and_motion": "Ca 98%"}], "optical_modes_by_where_symmetry_allows_them": {"Raman": "3Ag + B1g + 2B2g + 3B3g", "infrared": "2B1u + 2B2u + B3u", "neither Raman nor infrared": "Au"}}, "structure": {"cell": {"a": 4.599, "b": 7.076, "c": 8.244}, "sites": [["Ca", "4e", 0, 0.25, 0.0423], ["Au", "8h", 0, 0.04, 0.6608]], "relaxed_in": "r²SCAN", "starting_structure": "a measured one from the Crystallography Open Database"}, "ground_state": {"method": "r²SCAN", "program": "dft", "energy_above_hull_meV_per_atom": 0, "magnetic_order": "none"}, "notes_on_the_results": {"notes": ["In r²SCAN the crystal has no gap, so any laser would be in resonance.", "A separate calculation of its harmonic spectrum, by frozen waves, found no imaginary mode at its own wavevectors.", "The remaining notes are on the crystal's structure and ground state.", "Learned potentials relaxed some other structures of this formula and put them higher, and DFT didn't calculate them, so one may still be lower."]}, "run_times": {"this_property": ["r²SCAN DFPT Γ-point phonons with their ground state (6 atoms, 648 k-points): 4.5 min on 16 vCPUs (AMD EPYC)."]}}